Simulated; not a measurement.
{"step": "Si2H6* → 2 SiH3*", "covered_by": "acac*, 3 in the cell, or 1.9 a nm²", "abbreviations": {"acac": "acetylacetonate, C5H7O2"}, "face": "NiSi(111)", "about": "Part of a network of reactions for the thermal atomic layer deposition of NiSi on itself. The slab was cut from the crystal at rev-vdW-DF2's lattice (a = 5.156, b = 3.364, c = 5.600 Å), and is 8.2 Å thick, with its lowest 57% of atoms held and Ni and Si outermost. In rev-vdW-DF2 it had the lowest surface energy, by only 1 to 3%, of 39 endings of 9 low-index faces that aren't polar, each in its smallest cell, at chemical potentials midway between those of the film's equilibria with its two neighbouring solids. In rev-vdW-DF2's tests of this slab with Cl, CO and an adatom, a finer k-mesh than the energies' moved an energy of adsorption by up to 0.01 eV (0.8%), a wider cell (where the site was the same) by 0.009 eV (0.7%), and more held layers by 0.03 eV (2.3%), where the percentages are of those energies' mean size.", "method": "Plane-wave PAW DFT in our DFT code. rev-vdW-DF2 made the structures and vibrations, from starts that learned potentials proposed, and r²SCAN+rVV10, optB88-vdW and RPBE are single points on those structures. optB88-vdW is close kin to rev-vdW-DF2, so their agreement shows little. RPBE has no dispersion, so it binds large fragments too weakly, to the slab and to each other. A star marks what is adsorbed. Energies are electronic, with no zero-point energy unless they say so. PET-MAD ran with D3 dispersion. The slab is Ni56Si64, with its lowest 68 atoms held, in a cell of 1.54 nm² by 25 Å, with a dipole correction. Its k-mesh is 2×2 shifted for structures and 3×3 shifted for energies, which are extrapolated from a Gaussian smearing of 0.2 eV. Each energy had a search for lower electronic states. rev-vdW-DF2's also tested for a magnet, and the other methods have spin only where it found one. In a bond or a structure the slab's atoms are marked (s) and the layer's (l), and z is from the slab's highest atom under the layer alone. Atoms count as bonded within 1.22 times the sum of their covalent radii plus 0.1 Å, and hollows of different stacking aren't told apart. Wavenumbers are with the slab held still, so by the reduced mass the stretch of a bond to one of its atoms is too low, by up to about half where that atom is much the lighter. The layer is held still too, so the stretch of a heavy atom's bond to one of its light atoms can be several times too low. The layer's copies are spectators, and whatever the equation names is added to them. Every structure has that same count, which stay whole on the slab but are arranged anew, and its energy is taken against the layer alone, as its own search arranged it, which needn't be the lowest way. What is added can squeeze the spectators into the rest of a small cell, which can cost more than on a wide face at this coverage. Only a metal atom that is added, bare or in a complex, may bond to spectators, and not if one of its ligands is their like. Any other bond to one counts as another species, and so as another step. Whether such a layer would form, or last at a process's temperature, isn't tested here. Each reactant and product is at its lowest found, in a cell of its own with the whole layer. But Si2H6* was sought by landing the free molecule, so a lower form may lie behind a barrier. A path may pass through such a form, and the values still count from the given one.", "the_layer_alone_in_rev-vdW-DF2": {"copies_by_their_bonds": {"C to 1 Ni; C to 1 Si; O to 1 Si (×2)": 2, "C to 1 Si (×2); O to 1 Ni; O to 1 Si": 1}}, "search": "The learned potential PET-MAD began 18 scans and 40 guesses with the bonds half made, tried tops in 64 further arrangements of the spectators, and refined the lowest. DFT tried 1 of its lowest paths, and a lower one may exist. Moves between sites, of the spectators too, are taken to be faster than the step.", "known_errors": ["Against 15 barriers of small molecules on Ru, Rh, Ir and NiAl, derived from measurements (three are those of functionals that match molecular beams, one of them RPBE), the mean absolute error was 0.41 eV (46% of the mean size) in rev-vdW-DF2, 0.50 (55%) in r²SCAN+rVV10, 0.35 (39%) in optB88-vdW and 0.16 (18%) in RPBE. On average rev-vdW-DF2 put the 7 from the gas 0.56 eV (77%) too low, the 5 splittings on the surface 0.29 eV (31%) too low and the 3 recombinations 0.28 eV (22%) too high. In rev-vdW-DF2, 29 differences between them of over 0.2 eV (0.87 on average) were 58% off, and 86% had the right sign. So rev-vdW-DF2 missed our pass mark (0.2 eV and 25%, with differences under 50% off and 85% right in sign). RPBE met it. Trends between faces are barely tested. No measured case had a halogen, a precursor or a large ligand, or was on Mo or a silicide.", "That check is of clean faces. Among spectators only two values were checked, water's binding among O on Ru and CO's barrier to burning among O on Rh (with 0.44 of a layer, against the measured 0.5), and the mean absolute error was 0.18 eV (20% of the mean size) in rev-vdW-DF2, 0.33 (37%) in r²SCAN+rVV10, 0.18 (21%) in optB88-vdW and 0.27 (30%) in RPBE. These are too few for a pass.", "A lower arrangement may exist. A fragment that is no step's reactant has seldom had such a start.", "Of 161 random states and tops on covered faces, a search twice as long from another seed found one lower by over 0.1 eV for 29 (18%), by 1.12 eV at most, and only a higher one for 25. It found one for 1 of the 2 that had none.", "In 14 random cases with no spin in the narrower cells, VASP's r²SCAN+rVV10 gave the saddles' heights over their two ends within 0.008 eV of this program's on average (1.0% of their mean size), and 0.04 eV at worst."], "outcome": "On the lowest proposed path DFT couldn't converge this step's saddle, so the barrier is only an estimate, which may be too high or too low. The top is no stationary point: DFT relaxed it with its reacting coordinates held where PET-MAD's path was highest, and with springs on any other bond within the adsorbate that was about to part. Its distances from the slab were held too, as a first relaxation slid away from that point or was otherwise unsound. ", "top_above_the_reactants_eV": {"clean": {"rev-vdW-DF2": 0.53, "r²SCAN+rVV10": 0.53, "optB88-vdW": 0.59, "RPBE": 0.62}}, "top_above_the_free_molecule_eV": {"clean": {"rev-vdW-DF2": 0.08, "r²SCAN+rVV10": -0.07, "optB88-vdW": 0.28, "RPBE": 1.0}}, "top_above_the_products_eV": {"clean": {"rev-vdW-DF2": 1.94, "r²SCAN+rVV10": 2.0, "optB88-vdW": 2.19, "RPBE": 2.18}}, "reaction_energy_eV": {"covered": {"rev-vdW-DF2": -1.16, "r²SCAN+rVV10": -1.39, "optB88-vdW": -1.11, "RPBE": -0.91, "range": "0.48 eV, 42% of their mean size (0.28 eV without RPBE)", "signs": "agree"}, "clean": {"rev-vdW-DF2": -1.41, "r²SCAN+rVV10": -1.47, "optB88-vdW": -1.6, "RPBE": -1.56}}, "in_rev-vdW-DF2": {"apart": {"Si2H6*": "it lies clear of the slab", "SiH3*": "Si to 1 Si"}, "at_the_top": {"bonds_to_the_slab_Å": {"Si1–Si(s)": [2.5], "H4–Si(s)": [1.69], "Si5–Si(s)": [2.75], "H6–Si(s)": [1.7]}, "own_bonds_Å": {"Si1–H2": 1.5, "Si1–H3": 1.5, "Si1–H4": 1.78, "Si1–Si5": 2.42, "Si5–H6": 1.6, "Si5–H7": 1.5, "Si5–H8": 1.52}, "bader_charge_e": -0.66, "bader_charges_e": {"Si1": 1.64, "H2": -0.62, "H3": -0.62, "H4": -0.57, "Si5": 1.5, "H6": -0.72, "H7": -0.64, "H8": -0.63}, "work_function_eV": {"the_layer_alone": 3.85, "with_it": 3.87}, "wavenumbers_cm-1": "67 113 132 146 198 256 325 363 387 495 551 597 702 771 821 878 889 1195 1232 1579 1998 2078 2103 2128", "to_the_nearest_spectators_Å": ["H7–H(l) 2.03", "Si1–H(l) 2.82", "Si1–O(l) 3.53"], "structure_Å": "Si1 0.00 0.00 2.09; H2 -0.12 1.38 2.68; H3 -0.45 -1.03 3.09; H4 -1.55 0.33 1.29; Si5 2.40 -0.09 2.38; H6 3.22 0.84 1.36; H7 3.31 -1.26 2.60; H8 2.81 0.84 3.51; Si(s) 0.41 -0.81 -0.24; Si(s) -2.24 0.72 -0.21; Si(s) 3.66 0.03 -0.07; H(l) 3.30 -3.29 2.69; H(l) -2.27 1.41 2.99; O(l) -2.16 -2.76 1.66"}}, "notes": ["Si2H6* is bound differently on the clean face (Si to 2 Ni and 1 Si; H to 1 Ni (×2)), so the two faces' values are of unlike states.", "Some of the clean face's values are from a cell of another width.", "In RPBE the reactant lies above the free molecule at this structure, so barriers and rates from that state mean little there."], "doubts": ["Some of these results are doubtful; see the notes after them."], "notes_on_the_results": {"doubts": ["In rev-vdW-DF2 3 of 5 starts of Si2H6* on the clean face didn't stay as they were. The lowest of those became SiH3SiH2* + H*, 0.91 eV below the given state, which may be short-lived."]}, "run_times": ["a search for a fragment's layers with the learned potential PET-MAD (190 atoms): 1,984 s on 16 vCPUs (AMD EPYC).", "anneals by molecular dynamics, and relaxations with a learned potential, and not DFT (162 atoms): 159 s on one shared H100.", "relaxations with a learned potential, and not DFT (162 atoms): 2 s on one shared H100.", "rev-vdW-DF2 relaxation of a slab in our DFT code, 4 runs (162 atoms): 160 to 664 s each on 16 vCPUs (AMD EPYC).", "rev-vdW-DF2 single point on a slab in our DFT code, with a search for lower electronic states, 4 runs (162 to 170 atoms): 59 to 921 s each on 16 vCPUs (AMD EPYC).", "a search for a fragment's poses with the learned potential PET-MAD (128 atoms): 842 s on 16 vCPUs (Intel Xeon).", "a search for a step's saddles with the learned potential PET-MAD, 2 runs (128 to 170 atoms): 5,009 to 5,934 s each on 16 vCPUs (AMD EPYC, Intel Xeon).", "a search for a fragment's poses among spectators with the learned potential PET-MAD (170 atoms): 2,034 s on 16 vCPUs (AMD EPYC).", "rev-vdW-DF2 search for a saddle and its ends in our DFT code, with the learned potential PET-MAD choosing the steps (170 atoms): 10,024 s on 16 vCPUs (Intel Xeon).", "r²SCAN+rVV10 single point on a slab in our DFT code, with a search for lower electronic states, 2 runs (162 to 170 atoms): 350 to 407 s each on 16 vCPUs (AMD EPYC, Intel Xeon).", "optB88-vdW single point on a slab in our DFT code, with a search for lower electronic states, 2 runs (162 to 170 atoms): 77 to 78 s each on 16 vCPUs (AMD EPYC).", "RPBE single point on a slab in our DFT code, with a search for lower electronic states, 2 runs (162 to 170 atoms): 61 to 70 s each on 16 vCPUs (AMD EPYC).", "rev-vdW-DF2 relaxation of a held top in our DFT code, with the learned potential PET-MAD choosing the steps (170 atoms): 247 s on 16 vCPUs (AMD EPYC).", "rev-vdW-DF2 force constants of an adsorbate by finite differences in our DFT code, 2 runs (170 atoms): 607 to 1,910 s each on 16 vCPUs (AMD EPYC, Intel Xeon)."]}